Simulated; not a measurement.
{"material": "amorphous Zn₅₇Ga₂₅Sn₁₈ oxide", "family": "amorphous oxide semiconductors", "design": {"base": "Zn", "second": "Ga", "second_percent": 25, "third": "Sn", "third_percent": 18, "fourth": null, "fourth_percent": 0}, "nominal_atomic_percent": {"Ga": 10.85, "O": 56.62, "Sn": 7.81, "Zn": 24.73}, "method": "The learned potential PET-MAD-S 1.6 cooled 6 melts of about 98 atoms (starting temperature 3000 to 4200 K) at 65 to 92 K/ps, with its pressure corrected to DFT's, to 45% of their starting temperature, and then to 300 K in a few ps. r²SCAN+rVV10 then relaxed each glass's atoms and volume at 0 K. Springs kept the hot anions from pairing. So fast a quench leaves more disorder than a real glass has, and the composition may really crystallise or unmix. VASP then calculated the cells in r²SCAN+rVV10 at one k-point, without spin. A cell counts as relaxed if no force is over 0.15 eV/Å. A learned potential proposes how the ions follow a strain or a field, and directions in which it slides are pinned. That can leave one cell's modulus a fifth too high. The moduli are Voigt's averages, an upper bound. Neighbours are counted within 1.32 times the cation's usual distance to its three nearest anions, and their means are over the cations. The mean bond length averages each kind of bond's median. The formation energy is from the elements' crystals and molecules, whose runs had their own cutoff and k-meshes, with no correction. The electrons' responses are plain r²SCAN's. ε∞ is from our DFT code, by perturbation theory on a 3×3×3 mesh, with the cells as VASP had relaxed them. The ions' part of κ is VASP's, with Born charges from a finite field at one k-point. The spectrum is VASP's, of independent electrons on a 3×3×3 mesh, with the empty bands raised by HSE06's shift. Tauc's line is fitted where α is 30,000 to 200,000 per cm, and no gap is given where it ends well below the cells' lowest transitions. The index is at 633 nm, from our DFT code's ε∞, with that spectrum's dispersion.", "check_against_measurements": {"summary": "Against measurements on dense films and bulk glasses of oxides and oxynitrides, this method's mean error, and its root-mean-square error in a change, were: density 1% low and 5% (45 cases); Young's modulus 18% low and 21% (29 cases); index 1% high and 3% (34 cases); dielectric constant κ 3% low and 37% (76 cases); Tauc gap 13% low and 23% (31 cases, and 1 with no value). Over amorphous materials of all sorts, they were 1% high and 2% for 50 bond lengths, and 1% high and 13% for 53 coordination numbers. No formation energy or thermal conductivity was compared. Those cases had ε∞ from VASP's finite field at one k-point, so the index and κ with our DFT code's ε∞ haven't been compared with measurements.", "properties": {"density": {"bar": "met", "least_change_taken_as_resolved": "12%"}, "Young's modulus": {"bar": "missed, with an error in a change of 21% (23% among films), against a bar of 11% and 64% for predicting no change", "least_change_taken_as_resolved": "26%"}, "refractive index": {"bar": "missed, with an error in a change of 4.1% among films, against a bar of 3.5% and 19% for predicting no change", "least_change_taken_as_resolved": "7%"}, "dielectric constant κ": {"bar": "missed, with an error in a change of 37% (45% among films), against a bar of 15% and 90% for predicting no change", "least_change_taken_as_resolved": "57%"}, "mean bond length": {"bar": "missed, with an error in a change of 2.7% among films, against a bar of 2% and 22% for predicting no change", "least_change_taken_as_resolved": "4%"}, "mean coordination number": {"bar": "missed, with an error in a change of 13% (15% among films), against a bar of 10% and 69% for predicting no change", "least_change_taken_as_resolved": "17%"}}}, "density_g_per_cm3": {"mean": 5.682, "standard_error": 0.063, "cells": 6}, "youngs_modulus_gpa": {"mean": 100.176, "standard_error": 3.835, "cells": 6}, "refractive_index": {"mean": 2.058, "standard_error": 0.006, "cells": 4}, "static_dielectric_constant": {"mean": 13.235, "standard_error": 0.109, "cells": 4}, "mean_coordination": {"mean": 4.605, "standard_error": 0.036, "cells": 6}, "mean_bond_length_angstrom": {"mean": 1.985, "standard_error": 0.004, "cells": 6}, "formation_energy_ev_per_atom": {"mean": -1.715, "standard_error": 0.009, "cells": 6}, "reuss_lower_bound_on_youngs_modulus_gpa": 91.544, "neighbours": {"Ga": {"O": {"number": 4.594, "median_distance_angstrom": 1.899}}, "O": {"Ga": {"number": 0.88, "median_distance_angstrom": 1.899}, "Sn": {"number": 0.787, "median_distance_angstrom": 2.062}, "Zn": {"number": 1.862, "median_distance_angstrom": 1.993}}, "Sn": {"O": {"number": 5.717, "median_distance_angstrom": 2.062}}, "Zn": {"O": {"number": 4.26, "median_distance_angstrom": 1.993}}}, "notes_on_the_results": {"remarks": ["HSE06's highest filled and lowest empty levels at Γ, which may be a defect's, lie 2.52, 2.75, 2.40, 2.64 eV apart in the cells. It puts the six levels on each side of the gap 1.24 eV further apart, on average, than r²SCAN does.", "No Tauc gap is given, since the fitted line ends below the cells' lowest transitions.", "The cells' own indices are 2.071, 2.044, 2.065, 2.051, and those cells' mean density is 5.735 g/cm³."]}, "run_times": ["r²SCAN response to a field in our DFT code, 4 runs (97 to 101 atoms): 26 to 27 s each on one H100."]}